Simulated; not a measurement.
{"formula": "Ca2ScRuO6", "space_group": "P2_1/c", "property": "magnetocrystalline anisotropy and orbital moments", "method": {"name": "r²SCAN with spin–orbit coupling, in the projected form, by second variation, without the spins' canting", "program": "dft", "known_error": "On insulators with first-row d³ or high-spin d⁵ ions in our tests, it missed the measured anisotropy by up to 0.35 meV per magnetic atom. On eight of those in the DFT code, second variation missed by up to 0.13 meV, which was half of that crystal's measured value, and gave the wrong sign for one with a tiny anisotropy. r²SCAN has no unique form for spins that can tilt. On 60 random magnets with small cells, in the DFT code but with older PAW data and coarser k-meshes, the spin–orbit part in its multicollinear form, which we trust less, differed from the projected form's by a median of 21%, and had the other sign for 6."}, "notes": ["These values belong to the calculated collinear order, which may well not be the real one, and another order would have others.", "With 4d and 5d ions we have set three insulators against measurements, whose sizes are uncertain by a factor of two or three. For SrRu₂O₆ and NaOsO₃ r²SCAN gave the measured easy axis, but a smaller size, by up to about five times, or fifteen with canting left out. For (NH₄)₂ReF₆, with rubidium standing in for its ammonium, it gave about twice the size that a powder's susceptibility suggests, and the other sign.", "The anisotropy is for 0 K, and includes the dipolar energy. We haven't tested the orbital moments against measurements.", "An element's sites are numbered as they come in the structure.", "The remaining notes are on the crystal's structure and ground state.", "r²SCAN can choose the wrong magnetic order, or give one to a crystal that really has none."], "caution": "Some of these results are doubtful; see the notes after them.", "values": {"anisotropy_constant_MJ_per_m3": 0.21, "anisotropy_energy_meV_per_magnetic_atom": 0.16, "easy_axis": "[1 0 0.48]", "hard_axis": "b", "direction_is_clear_of_the_known_error": false, "orbital_moments_μB": {"spins along [1 0 0.48]": {"Ru": -0.015, "O1": -0.001, "O2": 0.006, "O3": 0.007}, "spins along [−0.88 0 1]": {"Ru": -0.015, "O1": 0.005, "O2": 0.002, "O3": 0.004}}}, "structure": {"cell": {"a": 5.436, "b": 5.6, "c": 9.466, "beta": 124.83}, "sites": [["Ca", "4e", 0.2629, 0.0534, 0.7497], ["Sc", "2a", 0, 0, 0], ["Ru", "2d", 0.5, 0, 0.5], ["O", "4e", 0.1656, 0.0298, 0.2589], ["O", "4e", 0.2586, 0.6962, 0.0476], ["O", "4e", 0.358, 0.2127, 0.0504]], "relaxed_in": "r²SCAN", "starting_structure": "a calculated one from the Alexandria database"}, "ground_state": {"method": "r²SCAN", "program": "dft", "energy_above_hull_meV_per_atom": 0, "magnetic_order": "antiferromagnetic"}, "notes_on_the_results": {"notes": ["In the calculated order, spins are parallel out to 5.44 Å, and opposed in all of the Ru–Ru pairs at 5.51 Å and in none at 5.60 Å. The real crystal's pattern can be another.", "Spin–orbit coupling is added to the collinear state by second variation. In r²SCAN the spin moments within atomic spheres are Ru ±1.57, O1 ±0.10, O2 ±0.12, O3 ±0.11 μB. Without spin–orbit coupling, and on a rough k-mesh, the gap is about 1.0 eV.", "The easiest direction comes out as [1 0 0.48]. Spins along [−0.88 0 1] cost 0.157 meV per magnetic atom more, and along b, the hardest, 0.216. The barrier between the first two is K = 0.213 MJ/m³. In our tests on insulators semilocal functionals have missed by as much as this K, so which direction is easiest is in some doubt.", "In meV per magnetic atom, the energy along [−0.88 0 1] less that along [1 0 0.48] is made of +0.161 from spin–orbit coupling in second variation and −0.004 from the dipolar fields between the atoms (without a sample's shape). Half the change in each element's spin–orbit energy is Ca +0.003, Sc −0.001, Ru +0.157, O +0.004. That splits what two elements cause together equally between them, and would add up to the first part if second order were exact.", "Orbital moments are means over a site's atoms, projected on orthogonalised (Löwdin) atomic orbitals, in second variation, and positive where parallel to the atom's spin.", "The dipolar part is summed over the spin density of the run without spin–orbit coupling. It leaves out each atom's field on itself, taking an atom to be all the points that lie nearest to it.", "In its projected form, r²SCAN sees the spin density only along the direction that is being tested, so a tilt of the spins away from that direction has no exchange field. Symmetry lets the spins cant when they lie along some of these directions. The projected form leaves out the energy of that canting, which can exceed the whole anisotropy, and reverse its sign. Second variation in the multicollinear form, which includes canting but can also give an ion a false anisotropy, above all one of spin ½, would make the whole energy along [−0.88 0 1] less that along [1 0 0.48] +0.156 meV per magnetic atom, in place of +0.157.", "The finest k-mesh has 512 points, with a smearing of 0.05 eV. The directions are compared by their free energies at that smearing. The PAW data and the cutoff, of 594 eV, are the defaults of the DFT code.", "The remaining notes are on the crystal's structure and ground state.", "Without a U, the gap in r²SCAN of a compound with moments on an open d shell can be several times too narrow.", "The ground state leaves out spin–orbit coupling, which is strong on Ru, and can change or remove the moments, and with them the order and any gap."]}, "run_times": {"this_property": ["r²SCAN single point (20 atoms, 64 k-points, spin-polarised): 42 s on 4 vCPUs (Intel Xeon).", "NumPy and SciPy, dipolar sum over the spin density: 15 s on 4 vCPUs (Intel Xeon).", "r²SCAN single point with force-theorem magnetic anisotropy, continued from the converged state, 3 runs (20 atoms, 64 k-points, spin-polarised): from 1.7 min to 7.5 min (512-point k-mesh for the non-self-consistent bands) on 4 vCPUs (Intel Xeon), summing to 16 min.", "Together these used 69 vCPU-minutes."]}}